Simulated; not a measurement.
{"formula": "NaB(OH)4", "space_group": "P2_1/c", "property": "relaxed structure and formation energy", "method": {"name": "r²SCAN+rVV10", "program": "dft", "known_error": "On layered crystals in our tests, it missed measured formation enthalpies by 0.08 eV per atom and volumes by 1.9% on average. Its competing phases and elements may have used any of our builds. Put on one zero, their energies agreed within 0.13 meV per atom in nine of ten, but about one magnetic run in fifty ended in another state."}, "notes": ["The hull is built from a list of measured and predicted phases of these elements, in the same method. Most of those were relaxed by a learned potential and then loosely by DFT, which in a few left the potential's cell as it was.", "The formation energy leaves out zero-point energy, which matters with so much hydrogen.", "A label such as H1 counts that element's sites, in the structure's order.", "The formation energy is relative to bcc Na, H₂ molecules, α-rhombohedral B and O₂ molecules.", "Our list of phases has no other structure of this formula, so none was compared.", "The gap in r²SCAN+rVV10 is typically 20 to 30% too narrow, by our tests."], "values": {"formation_energy_eV_per_atom": -1.653, "energy_above_hull_meV_per_atom": 0, "cohesive_energy_eV_per_atom": 4.47, "band_gap_eV": 5.78, "gap_is_direct": true, "least_direct_gap_eV": 5.78, "density_g_per_cm3": 2.02, "volume_Å3_per_atom": 8.39, "magnetic_order": "none", "dimensions_of_bonding": 2, "is_polar": false, "nearest_neighbours_Å": {"H–O": 0.96, "B–O": 1.46, "Na–O": 2.28}, "neighbours": {"Na": "6 O at 2.28 to 2.56 Å", "H1 and H3": "1 O at 0.98 Å, facing 1 O at 1.84 to 1.89 Å (O–H···O 171 to 174°)", "H2": "1 O at 0.99 Å, facing 1 O at 1.71 Å (O–H···O 171°)", "H4": "1 O at 0.96 Å, facing 1 O at 2.42 Å (O–H···O 137°)", "B": "4 O (1 at 1.46, 1 at 1.47 and 2 at 1.49 Å)", "O1 and O3": "1 H at 0.98 to 0.99 Å, 1 B at 1.46 to 1.49 Å and 2 Na at 2.31 to 2.56 Å", "O2 and O4": "1 H at 0.96 to 0.98 Å, 1 B at 1.47 to 1.49 Å and 1 Na at 2.28 to 2.37 Å"}, "shortest_distances_of_other_pairs_Å": {"Na–Na": 3.3}, "lowest_mixture_of_other_formulas": [{"formula": "Na3B3O4(OH)4", "space_group": "Cc", "share_of_atoms": 0.391, "formation_energy_eV_per_atom": -2.023, "structure_is_from": "the Materials Project"}, {"formula": "Na2B4O5(OH)4·8H2O", "space_group": "C2/c", "share_of_atoms": 0.374, "formation_energy_eV_per_atom": -1.53, "structure_is_from": "the Materials Project"}, {"formula": "Na2(OH)2·7H2O", "space_group": "P2_1/c", "share_of_atoms": 0.235, "formation_energy_eV_per_atom": -1.181, "structure_is_from": "the Materials Project"}], "energy_above_that_mixture_meV_per_atom": -13}, "measured": ["Measured at an unlisted temperature: a = 6.146 Å, b = 10.566 Å, c = 5.886 Å and β = 111.60° (Csetenyi et al., Acta Crystallographica C, 1993; COD 2001564). The relaxed volume is 5.6% smaller. In the measured cell, the relaxed fractional coordinates put every atom but H within 0.05 Å of its measured place, and every H within 0.30 Å. A measured place of H is often rough, above all where it was found with X-rays, which hardly see H and put it too near the atom that it is bonded to.", "Measured on NaBO2(H2O)2 (P-1): density 1.909 g/cm³ (printed as specific gravity).", "Measured on NaBO2(H2O)2 (triclinic, P-1): density 1.91 g/cm³ (specific gravity).", "Measured on NaBO2(H2O)2 (P-1): formation enthalpy -378 kcal/mol, or -1.64 eV/atom (298 K).", "Measured on NaBO2(H2O)2 (P-1): formation enthalpy -378 kcal/mol (298 K).", "Measured: volume 8.88 Å³/atom (diffraction)."], "structure": {"cell": {"a": 6.071, "b": 10.297, "c": 5.808, "beta": 112.44}, "sites": [["Na", "4e", 0.2438, 0.0205, 0.2521], ["H", "4e", -0.0255, 0.621, 0.9204], ["H", "4e", 0.1349, 0.6903, 0.4295], ["H", "4e", 0.3872, 0.0919, 0.8506], ["H", "4e", 0.489, 0.7521, 0.3599], ["B", "4e", 0.2763, 0.5918, 0.2244], ["O", "4e", 0.1422, 0.5983, 0.3858], ["O", "4e", 0.1421, 0.6458, 0.9747], ["O", "4e", 0.3323, 0.0457, 0.6909], ["O", "4e", 0.4917, 0.161, 0.1657]], "relaxed_in": "r²SCAN+rVV10", "before_relaxation": {"source": "a measured one from the Crystallography Open Database", "space_group": "P2_1/c", "cell": {"a": 6.146, "b": 10.566, "c": 5.886, "beta": 111.6}, "sites": [["Na", "4e", 0.2426, 0.0197, 0.251], ["H", "4e", 0.012, 0.6278, 0.94], ["H", "4e", 0.147, 0.676, 0.422], ["H", "4e", 0.359, 0.076, 0.814], ["H", "4e", 0.496, 0.7285, 0.335], ["B", "4e", 0.2766, 0.5916, 0.2248], ["O", "4e", 0.1426, 0.5983, 0.3848], ["O", "4e", 0.1476, 0.6459, 0.9806], ["O", "4e", 0.3275, 0.0421, 0.6879], ["O", "4e", 0.495, 0.1574, 0.1674]]}}, "notes_on_the_results": {"notes": ["DFT reaches this structure both by itself and after a learned potential has taken the relaxation's first steps. No distortion of lower symmetry was looked for, except any that an order of spins or orbitals brings, so the crystal may be unstable against one.", "Its volume ends 6% smaller than in the measured structure from which it began. The calculation leaves out thermal and zero-point expansion.", "Through its 6 O, Na shares edges with 2 Na and 2 B, and corners with 2 B. Through its 4 O, B shares edges with 2 Na, and corners with 2 Na.", "The strongest bonds, judged by their lengths, form layers, and the shortest contact between those is H–O at 1.71 Å. Between atoms other than H it is O–O at 2.69 Å.", "The relaxed crystal is itself among the listed phases, one from the Materials Project, and the Materials Project or the COD lists a sample in its space group.", "No moments survive from a start with parallel spins.", "The band gap is direct, at Γ."]}, "run_times": {"relaxation_and_ground_state": ["The learned potential PET-MAD, first guess at the structure, which DFT may not use (40 atoms): 20 s on 4 vCPUs (AMD EPYC).", "r²SCAN+rVV10 single point, 2 runs (40 atoms, 32 k-points, spin-polarised): 9 to 11 s each on 16 vCPUs (AMD EPYC).", "r²SCAN+rVV10 relaxation, 4 runs (40 atoms): from 11 s (18 k-points, 6 steps) to 18 s (32 k-points, 10 steps) on 16 vCPUs (AMD EPYC), summing to 54 s.", "r²SCAN+rVV10 single point with band energies, 2 runs (40 atoms, 32 k-points): 6 s (bands at 5 k-points) and 11 s (bands at 94 k-points) on 16 vCPUs (AMD EPYC).", "Together these used 26 vCPU-minutes."]}}